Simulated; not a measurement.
{"formula": "BaGa(BO3)F2", "space_group": "P6_3/m", "property": "point defect", "of": {"defect": "F vacancy"}, "method": {"name": "DD-RSH-CAM supercell at one k-point, with the atoms held where r²SCAN left them after a search in PBEsol, and corrected for its size", "program": "VASP 6.6.1, with our DFT code for the band gap and the permittivities, and pydefect 0.10.1 for the correction", "known_error": "Seven anion vacancies' levels were 0.2 eV from measured ones on average."}, "notes": ["Charges from +1 to −1 were calculated, in a supercell of 64 atoms whose images lie 9.6 Å apart. There, at one mean-value k-point, away from Γ, VASP relaxed five defect structures with PBEsol, and then, with r²SCAN, the best at each charge that the defect held. A relaxation stops, often at its first step in the second functional, once it is predicted to gain under 4 meV more in the first or 8 meV in the second, and that gain is counted. One that runs out of steps may have up to 50 meV left. The size correction (after Kumagai and Oba) uses a static permittivity of 9.4 to 10.1 by axis.", "In our tests on nine oxides of Zn, Cd or main-group metals, DD-RSH-CAM's gap was always wider than the measured one, by 0.7 eV on average. So this gap may be too wide, and levels may lie nearer one edge or both than is given.", "The remaining notes are on the crystal's structure and ground state.", "The gap in r²SCAN is typically 20 to 30% too narrow, by our tests."], "values": {"host_band_gap_eV": 9.69, "stable_charges": [1, -1], "transition_levels": [{"charges": "+1/-1", "above_valence_band_eV": 6.94, "below_conduction_band_eV": 2.75}]}, "structure": {"cell": {"a": 4.894, "c": 9.579}, "sites": [["Ba", "2b", 0, 0, 0], ["Ga", "2c", "1/3", "2/3", 0.25], ["B", "2d", "2/3", "1/3", 0.25], ["O", "6h", 0.3753, 0.0652, 0.25], ["F", "4f", "1/3", "2/3", 0.0457]], "relaxed_in": "r²SCAN", "starting_structure": "a measured one from the Crystallography Open Database"}, "ground_state": {"method": "r²SCAN", "program": "our DFT code", "energy_above_hull_meV_per_atom": 0, "magnetic_order": "none"}, "notes_on_the_results": {"notes": ["VASP then ran DD-RSH-CAM on three of the defect's structures and on the perfect cell, with the atoms held. Those are the states that were stable in r²SCAN or might become so, and the hybrid hasn't tested any other charge. The valence-band top is the perfect cell's highest level, moved by r²SCAN's step from its k-point to the true top, and the gap of 9.7 eV is DD-RSH-CAM's by our DFT code. DD-RSH-CAM's share of exact exchange falls from 100% at short range to 35% at long range, which is the inverse of the crystal's electronic permittivity, and is half way between at 0.3 Å.", "As the Fermi level rises through the gap, the defect's charge goes from +1 to −1. (+1/−1) lies 6.94 eV above the valence-band top and 2.75 eV below the conduction-band bottom. It takes more than one electron at once (negative U), and there the charge 0 lies 0.23 eV higher.", "Counting from the valence-band top, the study from r²SCAN's energies, in HSE06's gap of 7.2 eV, has (+1/−1) at 5.00 eV. That puts (+1/−1) 2.21 eV below HSE06's conduction-band bottom.", "At a charge of +1, its nearest Ga (at first 1.96 Å away) moves about 0.2 Å outwards. At a charge of −1, its nearest Ga (at first 1.96 Å away) moves about 0.85 Å inwards."]}, "run_times": {"this_property": ["Our DFT code, r²SCAN DFPT permittivity and Born charges with their ground state (16 atoms, 75 k-points, further k-points of its own for the field's response): 8 s on 16 vCPUs (AMD EPYC).", "Our DFT code, RPA@r²SCAN dielectric matrix at one q-point with its ground state (16 atoms, 4 k-points, 829 empty bands, 150 eV screening cutoff): 12 s on 16 vCPUs (AMD EPYC).", "Our DFT code, DD-RSH-CAM single point (16 atoms, 32 k-points): 23 s on 16 vCPUs (AMD EPYC).", "Our DFT code, DD-RSH-CAM's screened stand-in single point with band energies (16 atoms, 32 k-points, bands at 1 k-point): 32 s on 16 vCPUs (AMD EPYC).", "Our DFT code, r²SCAN single point (16 atoms, 75 k-points): 12 s on 4 vCPUs (AMD EPYC).", "Our DFT code, HSE06 single point with band energies (16 atoms, 32 k-points, bands at 1 k-point): 29 s on 16 vCPUs (AMD EPYC).", "Our DFT code, r²SCAN single point with band energies (16 atoms, 108 k-points, bands at 4 k-points): 19 s on 4 vCPUs (Intel Xeon).", "Our DFT code, r²SCAN DFPT Γ-point phonons, permittivity and Born charges with their ground state (16 atoms, 75 k-points, further k-points of its own for the field's response): 20 s on 16 vCPUs (AMD EPYC).", "pydefect, finite-size charge corrections, 6 runs: 2 s each on 4 vCPUs, summing to 12 s.", "Its runs, timed or not, include those on the perfect crystal, and the semilocal search for the defect's structures."]}}